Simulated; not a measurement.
{"formula": "LaAu2Ge2", "space_group": "I4/mmm", "property": "relaxed structure and ground state", "method": {"name": "r²SCAN+rVV10", "program": "dft", "spin_orbit_shift_from": {"band gap": "r²SCAN+rVV10+SOC", "formation energy": "r²SCAN+rVV10+SOC"}, "in_general": "The crystal is relaxed with density functional theory in a plane-wave PAW code, using r²SCAN+rVV10, with spin. That is r²SCAN, a meta-GGA functional, with the nonlocal rVV10 term for dispersion forces. DFT starts from a learned potential's guess (PET-MAD or PET-OMat) where that lies near the starting structure, and from the starting structure too where the guess goes far. A few collinear magnetic orders are tried wherever a moment survives, and the relaxation keeps the starting symmetry unless such an order lowers it. All this is at 0 K, for perfectly ordered crystals, without zero-point energy, spin–orbit coupling or a Hubbard U."}, "values": {"volume_Å3_per_atom": 20.64, "density_g_per_cm3": 10.91, "formation_energy_eV_per_atom": -0.652, "cohesive_energy_eV_per_atom": 4.65, "band_gap_eV": 0.0, "formation_energy_with_spin_orbit_eV_per_atom": -0.662, "band_gap_with_spin_orbit_eV": 0.0, "magnetic_order": "none"}, "structure": {"cell": {"a": 4.443, "c": 10.459}, "sites": [["La", "2a", 0, 0, 0], ["Au", "4d", 0, 0.5, 0.25], ["Ge", "4e", 0, 0, 0.3827]], "relaxed_in": "r²SCAN+rVV10", "starting_structure": "a calculated one from the Alexandria database", "before_relaxation": {"space_group": "I4/mmm", "cell": {"a": 4.516, "c": 10.514}, "sites": [["La", "2a", 0, 0, 0], ["Au", "4d", 0, 0.5, 0.25], ["Ge", "4e", 0, 0, 0.3815]]}}, "notes_on_the_results": {"notes": ["Relaxed LaAu₂Ge₂: space group I4/mmm, 5 atoms in the primitive cell, 20.64 Å³ per atom, 10.91 g/cm³", "Neighbours: La has 8 Ge at 3.37 Å and 8 Au at 3.43 Å [2 more Ge at 4.00 Å]. Au has 4 Ge at 2.62 Å, 4 Au at 3.14 Å and 4 La at 3.43 Å. Ge has 1 Ge at 2.45 Å, 4 Au at 2.62 Å and 4 La at 3.37 Å [1 more La at 4.00 Å].", "Formation energy: −0.652 eV per atom, from double hcp La (space group P6_3/mmc), fcc Au (space group Fm-3m) and Ge (space group Fd-3m).", "Magnetism: no moments. No lower state came from starting with parallel spins.", "Band gap (r²SCAN+rVV10): none, so it is a metal. The density of states at the Fermi level, averaged over about 0.1 eV, is 0.27 per eV per atom.", "In r²SCAN+rVV10 it is a metal with spin–orbit coupling and without it. The coupling hardly changes the density of states at the Fermi level.", "In r²SCAN+rVV10 the coupling lowers the formation energy by 0.010 eV per atom, to −0.662."]}, "run_times": {"this_calculation": ["The learned potential PET-MAD, first guess at the structure, which DFT may not use (5 atoms): 12 s on 4 vCPUs (Intel Xeon).", "r²SCAN+rVV10 single point, 5 runs (5 atoms): from 5 s (75 k-points, spin-polarised) to 9 s (400 k-points, spin-polarised, light settings) on 4 vCPUs (AMD EPYC), summing to 33 s.", "r²SCAN+rVV10 relaxation (5 atoms, 400 k-points, 5 steps): 10 s on 4 vCPUs (AMD EPYC).", "r²SCAN+rVV10 single point with band energies (5 atoms, 512 k-points, bands at 199 k-points): 22 s on 4 vCPUs (AMD EPYC).", "r²SCAN+rVV10 single point with density of states (5 atoms, 243 k-points, 1,944-point k-mesh for the density of states): 8 s on 4 vCPUs (AMD EPYC).", "r²SCAN+rVV10+SOC single point with density of states (5 atoms, 243 k-points, 1,944-point k-mesh for the density of states): 33 s on 16 vCPUs (AMD EPYC).", "Together these used 14 vCPU-minutes."]}}